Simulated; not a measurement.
{"formula": "Cs2NiBrCl6", "space_group": "I4/mmm", "property": "magnetic ground state among collinear orders", "method": {"name": "r²SCAN+U+rVV10 (U = 2.4 eV on Ni)", "program": "dft", "known_error": "On oxides and halides with a U in our tests, it told rightly whether a magnet has a net moment or is an antiferromagnet in 158 of 184, missed measured ordered moments by 0.3 μB on average, and gave an order to 10 of 11 that really have none. Its competing phases and elements may have used any of our builds. Put on one zero, their energies agreed within 0.13 meV per atom in nine of ten, but about one magnetic run in fifty ended in another state."}, "notes": ["The moments are spins alone, and a site's is that within a sphere whose radius is about 0.4 of its atom's shortest bond.", "A label such as Cl1 counts that element's sites, in the structure's order.", "In our tests on five chlorides and bromides, the gap in r²SCAN with a U was up to 1.5 eV too narrow."], "caution": "Some of these results are doubtful; see the notes after them.", "structure": {"cell": {"a": 7.615, "c": 10.08}, "sites": [["Cs", "4d", 0, 0.5, 0.25], ["Ni", "2a", 0, 0, 0], ["Br", "2b", 0, 0, 0.5], ["Cl", "4e", 0, 0, 0.2641], ["Cl", "8h", 0.2066, 0.2066, 0]], "relaxed_in": "r²SCAN+U+rVV10 (U = 2.4 eV on Ni)", "starting_structure": "a calculated one from the Alexandria database"}, "values": {"magnetic_order": "antiferromagnetic", "kind_of_order_is_decided_in_this_method": true, "net_moment_μB_per_formula_unit": 0.0, "site_moments_μB": {"Ni": [1.24, -1.24], "Br": [0.11, -0.11], "Cl1": [0.03, -0.03], "Cl2": [0.05, -0.05]}, "list_of_orders": [{"order": "the ground state's order (spins opposed in all of the Ni–Ni pairs at 7.38 Å)", "energy_meV_per_magnetic_atom": -2.4}, {"order": "parallel spins", "energy_meV_per_magnetic_atom": 0}, {"order": "spins opposed in half of the Ni–Ni pairs at 7.38 Å", "energy_meV_per_magnetic_atom": 0.5}, {"order": "no moments", "energy_meV_per_magnetic_atom": 722}]}, "ground_state": {"method": "r²SCAN+U+rVV10", "program": "dft", "energy_above_hull_meV_per_atom": 89}, "notes_on_the_results": {"notes": ["By their coarse meshes of k-points, the list's energies can be several meV off.", "The crystal's relaxation began in space group Pmmn with 20 atoms in the primitive cell, and ended within 0.03 Å of the higher symmetry of space group I4/mmm.", "Spins are opposed in all of the Ni–Ni pairs at 7.38 Å and in none at 7.62 Å. The spins form alternating (001) layers, 5.0 Å apart. With its spins parallel, the net moment is 1.00 μB per formula unit, which counts the spin outside the spheres too.", "This is the lowest state found from four collinear starts. The list's distances and energies, per Ni, are from rougher runs with fewer k-points, on the structure relaxed from parallel spins. With the two compared states relaxed and with the full k-points, this state lies 2.5 meV per Ni below parallel spins. In the list, the state at +722 is a metal."]}}